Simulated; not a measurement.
{"formula": "In2BP3O12", "space_group": "P6_3/m", "property": "an insulator's gap by self-consistent GW, the same whatever the starting functional", "method": {"name": "QSGW, starting from the crystal as relaxed in r²SCAN", "program": "VASP 6.6.1; our DFT code", "as_run": ["QSGW, by VASP on top of our DFT code's G₀W₀, on the structure that r²SCAN relaxed in our DFT code, without spin–orbit coupling or phonons. Starting from HSE06, the levels and orbitals are iterated in both G and the screening."], "by_quantity": ["band gap, least direct gap: QSGW"], "in_general": "Quasiparticle self-consistent GW iterates the levels and orbitals until they reproduce themselves, so it doesn't depend on the starting functional. Its screening lacks the attraction between electrons and holes and is too weak, so its gaps were 0.55 eV wider than measured ones on average over 154 crystals (Großmann and colleagues, 2025). Spin–orbit coupling and phonons, which both narrow gaps, are left out. Our DFT code calculates the first step and VASP the further cycles. Our own scripts extrapolate the first step in plane waves and k-points, add the cycles' change, corrected for their coarse mesh, and interpolate onto denser bands."}, "notes": ["QSGW, by VASP on top of our DFT code's G₀W₀, on the structure that r²SCAN relaxed in our DFT code, without spin–orbit coupling or phonons. Starting from HSE06, the levels and orbitals are iterated in both G and the screening."], "values": {"band_gap_by_QSGW_in_eV": 9.04, "least_direct_gap_by_QSGW_in_eV": 9.04}, "structure": {"cell": {"a": 8.205, "c": 7.8}, "sites": [["In", "4f", "1/3", "2/3", 0.0447], ["B", "2a", 0, 0, 0.25], ["P", "6h", 0.3501, 0.0417, 0.25], ["O", "6h", 0.0612, 0.1878, 0.25], ["O", "6h", 0.1244, 0.5131, 0.25], ["O", "12i", 0.1542, 0.735, 0.5866]], "relaxed_in": "r²SCAN", "starting_structure": "a measured one from the Crystallography Open Database"}, "notes_on_the_results": {"notes": ["Band gap by QSGW: 9.04 eV, direct, at Γ. Other k-points, in another valley or along a flat band, lie so near an edge in energy that whether the gap is direct is too close to tell. Taken at face value, the valence band is 0.02 eV lower at a point near k = (0.3, 0, 0) than at Γ. Here k is in the reciprocal axes of the conventional cell.", "Between the two edge states HSE06 gives a gap of 6.06 eV, one step of GW from it gives 7.99 and QSGW gives 9.04.", "Spin–orbit coupling changes r²SCAN's gap by under 0.02 eV, which isn't included."], "on_the_method": {"caveats": ["The numerical error is about ±0.12 eV, its largest part from the first step's extrapolations."], "uncertainty_of_the_calculation": {"band gap": "0.12 eV"}}}, "run_times": {"this_calculation": ["Our DFT code, G₀W₀@HSE06 quasiparticle energies with their ground state (36 atoms, 2×2×2 k-mesh, 1,149 bands, 100 eV screening cutoff): 38 s on 16 vCPUs (AMD EPYC).", "Our DFT code, G₀W₀@HSE06 quasiparticle energies with their ground state (36 atoms, 3×3×3 k-mesh, 1,149 bands, 100 eV screening cutoff): 71 s on 60 vCPUs (AMD EPYC).", "Our DFT code, G₀W₀@r²SCAN quasiparticle energies with their ground state, 2 runs (36 atoms, 1 k-point): 12 s (1,149 bands, 100 eV screening cutoff) and 25 s (1,243 bands, 105 eV screening cutoff) on 4 vCPUs (AMD EPYC).", "Our DFT code, G₀W₀@r²SCAN quasiparticle energies with their ground state (36 atoms, 1 k-point, 2,321 bands, 165 eV screening cutoff): 37 s on 16 vCPUs (AMD EPYC).", "Our DFT code, G₀W₀@r²SCAN quasiparticle energies with their ground state (36 atoms, 1 k-point, 4,462 bands, 260 eV screening cutoff): 39 s on 60 vCPUs (AMD EPYC).", "Our DFT code, r²SCAN single point with band energies (36 atoms, 3×3×3 k-mesh, bands at 5 k-points): 8 s on 4 vCPUs (AMD EPYC).", "Our DFT code, r²SCAN+SOC single point with band energies (36 atoms, 3×3×3 k-mesh, with a search for the band edges over many further k-points): 37 s on 16 vCPUs (AMD EPYC)."]}}